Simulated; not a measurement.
{"formula": "RbGdBeS3", "space_group": "Cmcm", "property": "altermagnetism and spin splitting", "method": {"name": "r²SCAN+rVV10", "program": "dft", "known_error": "Its classing of a given order agreed with a second analysis for all 137 antiferromagnets in our tests, so it is as sure as the calculated order and structure."}, "notes": ["The remaining notes are on the crystal's structure and ground state.", "The gap in r²SCAN+rVV10 is typically 20 to 30% too narrow, by our tests.", "r²SCAN+rVV10 can choose the wrong magnetic order, or give one to a crystal that really has none."], "structure": {"cell": {"a": 3.909, "b": 14.403, "c": 10.495}, "sites": [["Rb", "4c", 0, 0.2626, 0.25], ["Gd", "4a", 0, 0, 0], ["Be", "4c", 0, 0.5436, 0.25], ["S", "4c", 0, 0.9512, 0.25], ["S", "8f", 0, 0.3809, 0.5812]], "relaxed_in": "r²SCAN+rVV10", "starting_structure": "a calculated one from the Open Quantum Materials Database"}, "values": {"is_altermagnet": false, "largest_spin_moment_within_a_sphere_μB": 6.95, "best_other_order_less_best_altermagnet_meV_per_magnetic_atom": -1.3}, "ground_state": {"method": "r²SCAN+rVV10", "program": "dft", "energy_above_hull_meV_per_atom": 58, "magnetic_order": "antiferromagnetic"}, "notes_on_the_results": {"notes": ["In the calculated order, spins are opposed in all of the Gd–Gd pairs at 3.91 Å and in all at 5.25 Å. The real crystal's pattern can be another.", "It isn't an altermagnet, since a translation takes one spin's atoms to the other's, which makes the two spins' bands the same at every k-point. Of the orders that were searched, the best altermagnet lies 1.3 meV per Gd higher. That compares the best order of each sort on the structure and k-points of the search's rougher runs, and so leaves out what each gains by relaxing."]}}